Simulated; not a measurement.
{"formula": "NaIrCdH6", "space_group": "F-43m", "property": "band gap under pressure", "method": {"name": "r²SCAN, from cells of slightly less and more volume with the shape and atoms relaxed, at 0 K", "program": "dft", "known_error": "In our tests of r²SCAN on nine mostly stiff crystals without moments, the gap's dE/d ln V was on average 1.0 eV from the measured one and its dE/dP 7 meV per GPa, though a soft crystal's error per GPa can be many times that."}, "notes": ["The slopes leave out spin–orbit coupling, which can change them.", "The remaining notes are on the crystal's structure and ground state.", "The gap in r²SCAN is typically 20 to 30% too narrow, by our tests."], "caution": "Some of these results are doubtful; see the notes after them.", "structure": {"cell": {"a": 6.949}, "sites": [["Na", "4a", 0, 0, 0], ["Ir", "4c", 0.25, 0.25, 0.25], ["Cd", "4b", 0.5, 0.5, 0.5], ["H", "24g", 0.0112, 0.25, 0.25]], "relaxed_in": "r²SCAN", "starting_structure": "a calculated one, made by putting other elements into a structure from the Materials Project or the Crystallography Open Database and relaxing it with the learned potential PET-OMat"}, "values": {"gap_slope_with_pressure_meV_per_GPa": -26.6, "gap_slope_with_log_volume_eV": 1.61, "least_direct_gap_slope_with_log_volume_eV": -0.78, "hydrostatic_bulk_modulus_GPa": 60.6}, "ground_state": {"method": "r²SCAN", "program": "dft", "energy_above_hull_meV_per_atom": 0, "band_gap_eV": 3.96, "band_gap_with_spin_orbit_eV": 3.91, "magnetic_order": "none"}, "notes_on_the_results": {"notes": ["With 2% less and more volume (steps of 0.02 in ln V), and the shape and atoms relaxed, the pressure changes by +1.27 and −1.16 GPa, which is a bulk modulus of 60.6 GPa.", "The r²SCAN gap changes by −33 meV when squeezed and by +31 meV when stretched, so dE/d ln V is 1.61 eV and dE/dP is −26.6 meV per GPa.", "The least direct gap changes by +15 meV when squeezed and by −17 meV when stretched, so its dE/d ln V is −0.78 eV and its dE/dP is 12.9 meV per GPa.", "A slope of under 1 eV in the volume is within the method's error, so even its sign is unsure."]}, "run_times": {"this_property": ["r²SCAN relaxation in a fixed cell, 3 runs (9 atoms, 432 k-points): from 7 s (1 step) to 11 s (3 steps) on 4 vCPUs (Intel Xeon), summing to 28 s.", "r²SCAN single point with band energies, 3 runs (9 atoms, 5×5×5 k-mesh, bands at 23 k-points): 6 to 7 s each on 4 vCPUs (Intel Xeon), summing to 19 s.", "Together these used 3.1 vCPU-minutes."]}}